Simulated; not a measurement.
{"material": "amorphous In₆₅Sn₃₅ oxide", "family": "amorphous oxide semiconductors", "design": {"base": "In", "second": "Sn", "second_percent": 35, "third": null, "third_percent": 0, "fourth": null, "fourth_percent": 0}, "nominal_atomic_percent": {"In": 24.3, "O": 62.62, "Sn": 13.08}, "method": "One cell of this glass, which learned potentials quenched from the melt and DFT then relaxed. One cell's values scatter about the glass's. Springs kept the hot anions from pairing. So fast a quench leaves more disorder than a real glass has, and the composition may really crystallise or unmix. VASP then calculated the cells in r²SCAN+rVV10 at one k-point, without spin. A cell counts as relaxed if no force is over 0.15 eV/Å. A learned potential proposes how the ions follow a strain or a field, and directions in which it slides are pinned. That can leave one cell's modulus a fifth too high. The moduli are Voigt's averages, an upper bound. Neighbours are counted within 1.32 times the cation's usual distance to its three nearest anions, and their means are over the cations. The mean bond length averages each kind of bond's median. The formation energy is from the elements' crystals and molecules, whose runs had their own cutoff and k-meshes, with no correction. The electrons' responses are plain r²SCAN's. ε∞ is from our DFT code, by perturbation theory on a 3×3×3 mesh, with the cells as VASP had relaxed them. The ions' part of κ is VASP's, with Born charges from a finite field at one k-point. The spectrum is VASP's, of independent electrons on a 3×3×3 mesh, with the empty bands raised by HSE06's shift. Tauc's line is fitted where α is 30,000 to 200,000 per cm, and no gap is given where it ends well below the cells' lowest transitions. The index is at 633 nm, from our DFT code's ε∞, with that spectrum's dispersion.", "check_against_measurements": {"summary": "Against measurements on dense films and bulk glasses of oxides and oxynitrides, this method's mean error, and its root-mean-square error in a change, were: density 1% low and 5% (45 cases); Young's modulus 18% low and 21% (29 cases); index 1% high and 3% (34 cases); dielectric constant κ 3% low and 37% (76 cases); Tauc gap 13% low and 23% (31 cases, and 1 with no value). Over amorphous materials of all sorts, they were 1% high and 2% for 50 bond lengths, and 1% high and 13% for 53 coordination numbers. No formation energy or thermal conductivity was compared. Those cases had ε∞ from VASP's finite field at one k-point, so the index and κ with our DFT code's ε∞ haven't been compared with measurements.", "properties": {"density": {"bar": "met", "least_change_taken_as_resolved": "12%"}, "Young's modulus": {"bar": "missed, with an error in a change of 21% (23% among films), against a bar of 11% and 64% for predicting no change", "least_change_taken_as_resolved": "26%"}, "refractive index": {"bar": "missed, with an error in a change of 4.1% among films, against a bar of 3.5% and 19% for predicting no change", "least_change_taken_as_resolved": "7%"}, "dielectric constant κ": {"bar": "missed, with an error in a change of 37% (45% among films), against a bar of 15% and 90% for predicting no change", "least_change_taken_as_resolved": "57%"}, "mean bond length": {"bar": "missed, with an error in a change of 2.7% among films, against a bar of 2% and 22% for predicting no change", "least_change_taken_as_resolved": "4%"}, "mean coordination number": {"bar": "missed, with an error in a change of 13% (15% among films), against a bar of 10% and 69% for predicting no change", "least_change_taken_as_resolved": "17%"}}}, "atoms_in_the_cell": {"In": 24, "O": 62, "Sn": 13}, "density_g_per_cm3": 6.718, "youngs_modulus_gpa": 100.727, "mean_coordination": 5.649, "mean_bond_length_angstrom": 2.119, "formation_energy_ev_per_atom": -1.768, "static_dielectric_constant": 16.957, "refractive_index": 2.167, "bulk_modulus_gpa": 105.381, "shear_modulus_gpa": 37.565, "electronic_dielectric_constant": 4.403, "hse06_gap_between_levels_at_gamma_ev": 2.167, "failures": [], "structure_from_the_learned_potential": {"cubic_cell_side_angstrom": 10.958, "positions_angstrom": {"In": [[4.309, 7.869, 8.42], [1.287, 2.002, 9.907], [1.912, 2.321, 6.702], [9.565, 8.775, 5.421], [8.593, 6.219, 2.784], [0.292, 4.666, 0.491], [7.326, 0.593, 10.34], [4.268, 0.022, 7.408], [4.209, 10.665, 0.025], [1.446, 10.218, 8.218], [7.358, 3.19, 5.227], [5.765, 7.973, 5.426], [10.249, 4.444, 5.409], [4.658, 4.878, 6.183], [9.49, 3.625, 8.595], [9.738, 9.759, 2.544], [8.424, 3.268, 0.75], [5.303, 5.437, 2.824], [8.467, 8.607, 10.262], [4.293, 2.995, 0.54], [7.375, 10.143, 7.434], [1.661, 10.267, 5.161], [3.12, 6.703, 0.693], [5.981, 2.784, 8.719]], "O": [[7.608, 9.868, 2.709], [5.214, 6.998, 0.535], [7.812, 8.165, 6.362], [2.753, 9.593, 6.766], [8.499, 4.774, 4.352], [6.381, 6.082, 6.073], [10.641, 10.513, 4.309], [10.008, 8.798, 0.707], [9.069, 2.774, 6.594], [8.664, 1.829, 3.955], [4.828, 9.747, 1.757], [3.845, 7.075, 2.693], [6.198, 3.607, 6.901], [6.108, 0.781, 8.055], [6.681, 4.541, 1.276], [0.421, 2.659, 5.128], [8.725, 10.652, 6.009], [0.503, 0.106, 9.873], [6.239, 7.029, 8.903], [3.73, 4.535, 1.799], [9.074, 7.59, 8.617], [2.314, 3.751, 10.461], [7.857, 2.534, 9.695], [4.803, 9.37, 4.382], [7.933, 5.084, 9.18], [5.514, 9.218, 7.206], [9.437, 4.911, 1.449], [2.761, 1.277, 0.639], [5.159, 4.246, 9.953], [5.304, 1.437, 10.492], [0.322, 0.012, 1.651], [0.695, 3.274, 8.174], [9.586, 5.518, 7.132], [6.273, 1.218, 4.831], [3.866, 6.982, 6.486], [2.635, 1.147, 8.405], [7.775, 7.166, 0.716], [8.045, 1.3, 1.27], [0.801, 3.203, 2.096], [0.828, 8.497, 9.3], [0.37, 5.624, 9.566], [3.155, 6.462, 9.537], [0.692, 5.578, 4.381], [2.415, 8.842, 1.02], [0.282, 8.114, 6.444], [1.4, 5.921, 7.181], [0.576, 0.472, 6.628], [1.436, 5.919, 1.646], [2.756, 2.641, 3.531], [10.322, 3.013, 10.512], [3.64, 9.683, 9.298], [6.666, 9.601, 10.911], [3.207, 5.307, 4.617], [1.886, 8.372, 4.22], [8.539, 10.372, 9.13], [3.31, 3.864, 7.423], [5.444, 3.85, 4.3], [6.607, 7.081, 3.213], [2.629, 10.915, 3.393], [3.543, 1.294, 5.798], [9.552, 7.911, 3.545], [5.322, 1.653, 2.354]], "Sn": [[0.776, 9.54, 0.147], [3.42, 8.99, 3.004], [7.713, 6.416, 7.57], [7.115, 0.836, 3.006], [10.914, 7.009, 8.157], [2.034, 4.581, 3.102], [9.932, 1.201, 5.482], [1.636, 1.382, 2.328], [2.027, 6.812, 5.476], [2.165, 4.848, 8.757], [6.351, 8.425, 1.614], [4.509, 1.956, 4.18], [6.478, 5.732, 10.53]]}}, "structure_relaxed_by_dft": {"cubic_cell_side_angstrom": 10.936, "positions_angstrom": {"In": [[4.305, 7.849, 8.411], [1.283, 1.993, 9.896], [1.908, 2.314, 6.695], [9.563, 8.764, 5.409], [8.592, 6.213, 2.784], [0.284, 4.657, 0.493], [7.304, 0.585, 10.303], [4.256, -0.0, 7.403], [4.175, 10.653, 0.034], [1.42, 10.185, 8.199], [7.342, 3.182, 5.216], [5.772, 7.966, 5.397], [10.24, 4.437, 5.399], [4.653, 4.871, 6.174], [9.467, 3.607, 8.578], [9.714, 9.753, 2.539], [8.401, 3.251, 0.748], [5.294, 5.418, 2.845], [8.455, 8.584, 10.236], [4.3, 2.999, 0.556], [7.366, 10.119, 7.411], [1.69, 10.278, 5.15], [3.114, 6.686, 0.695], [5.941, 2.771, 8.698]], "O": [[7.587, 9.833, 2.711], [5.199, 6.996, 0.509], [7.805, 8.146, 6.331], [2.74, 9.551, 6.762], [8.488, 4.762, 4.339], [6.378, 6.065, 6.035], [10.645, 10.512, 4.29], [9.984, 8.772, 0.712], [9.055, 2.762, 6.58], [8.64, 1.819, 3.941], [4.831, 9.74, 1.76], [3.857, 7.072, 2.693], [6.202, 3.617, 6.898], [6.097, 0.775, 8.033], [6.639, 4.503, 1.274], [0.431, 2.653, 5.101], [8.708, 10.634, 5.983], [0.496, 0.099, 9.86], [6.227, 7.004, 8.874], [3.717, 4.545, 1.795], [9.048, 7.58, 8.583], [2.305, 3.751, 10.451], [7.827, 2.532, 9.673], [4.776, 9.371, 4.395], [7.926, 5.072, 9.161], [5.509, 9.19, 7.188], [9.405, 4.898, 1.445], [2.746, 1.288, 0.651], [5.133, 4.249, 9.927], [5.286, 1.435, 10.47], [0.323, 0.011, 1.646], [0.692, 3.269, 8.154], [9.572, 5.511, 7.111], [6.247, 1.195, 4.823], [3.863, 6.962, 6.486], [2.633, 1.138, 8.399], [7.765, 7.131, 0.708], [8.021, 1.278, 1.264], [0.782, 3.215, 2.096], [0.812, 8.466, 9.291], [0.355, 5.607, 9.549], [3.138, 6.451, 9.517], [0.696, 5.584, 4.379], [2.426, 8.837, 1.016], [0.294, 8.107, 6.443], [1.397, 5.9, 7.162], [0.57, 0.478, 6.623], [1.42, 5.928, 1.647], [2.745, 2.652, 3.526], [10.298, 2.99, 10.495], [3.631, 9.657, 9.283], [6.656, 9.571, 10.877], [3.216, 5.309, 4.604], [1.886, 8.374, 4.213], [8.54, 10.352, 9.1], [3.316, 3.843, 7.412], [5.427, 3.818, 4.297], [6.601, 7.073, 3.211], [2.649, 10.919, 3.375], [3.514, 1.256, 5.784], [9.553, 7.9, 3.537], [5.3, 1.65, 2.339]], "Sn": [[0.775, 9.512, 0.152], [3.416, 8.983, 2.996], [7.697, 6.397, 7.541], [7.087, 0.823, 2.996], [10.888, 6.988, 8.141], [2.026, 4.587, 3.097], [9.917, 1.2, 5.462], [1.611, 1.395, 2.331], [2.033, 6.817, 5.472], [2.163, 4.835, 8.742], [6.334, 8.396, 1.6], [4.483, 1.926, 4.167], [6.468, 5.712, 10.506]]}}, "run_times": ["melt and quench on the learned potential PET-MAD-S 1.6, 2 runs (99 atoms): 5,874 to 6,115 s each on 4 vCPUs (Intel Xeon).", "melt and quench on the learned potential PET-MAD-S 1.6, 4 runs (99 atoms): 2,644 to 5,347 s each on 16 vCPUs (AMD EPYC, Intel Xeon).", "r²SCAN response to a field in our DFT code, 4 runs (99 atoms): 29 to 36 s each on one H100."]}